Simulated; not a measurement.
{"formula": "TlBaVO4", "space_group": "Pnma", "property": "relaxed structure and formation energy", "method": {"name": "r²SCAN", "program": "our DFT code", "known_error": "On oxides and halides in our tests, it missed measured formation enthalpies by 0.07 eV per atom and volumes by 1% on average. Its competing phases and elements may have used one too. Put on one zero, their energies agreed within 0.13 meV per atom in nine of ten, but about one magnetic run in fifty ended in another state."}, "notes": ["A learned potential took the relaxation's first steps, and DFT finished it. No distortion of lower symmetry was looked for, except any that an order of spins or orbitals brings, so the crystal may be unstable against one.", "The values with spin–orbit coupling rest on a further run, with no atom moved. All the others leave it out. In our tests on six compounds, our DFT code and VASP differed by 0.01 eV per atom on average in the coupling's effect on the formation energy.", "The hull is built from a list of measured and predicted phases of these elements, in the same method. Most of those were relaxed by a learned potential and then loosely by DFT, which in a few left the potential's cell as it was.", "In our tests the cohesive energies of 22 transition metals missed by 0.4 eV per atom on average, and a compound carries its elements' errors in proportion.", "Without spin–orbit coupling, which lowers free atoms of Tl, Pb, Bi and Po, the cohesive energy is too high.", "A label such as O1 counts that element's sites, in the structure's order.", "The formation energy is relative to hcp Tl, bcc Ba, bcc V and O₂ molecules.", "Our list of phases has no other structure of this formula, so none was compared.", "In our tests on thirteen oxides of pentavalent V, the gap in r²SCAN was from 13% narrower than the measured one to 30% wider, and more often wider.", "With spin–orbit coupling a gap in r²SCAN is usually too narrow, so it needn't be nearer the real one than the gap without."], "structure": {"cell": {"a": 7.926, "b": 5.897, "c": 10.452}, "sites": [["Tl", "4c", 0.171, 0.25, 0.0723], ["Ba", "4c", 0.496, 0.25, 0.7961], ["V", "4c", 0.2201, 0.25, 0.4201], ["O", "4c", 0.0049, 0.25, 0.4269], ["O", "4c", 0.2928, 0.25, 0.5751], ["O", "8d", 0.2143, 0.5073, 0.8448]], "relaxed_in": "r²SCAN", "before_relaxation": {"source": "a measured one from the Crystallography Open Database", "space_group": "Pnma", "cell": {"a": 7.889, "b": 5.889, "c": 10.397}, "sites": [["Tl", "4c", 0.167, 0.25, 0.0751], ["Ba", "4c", 0.4951, 0.25, 0.7979], ["V", "4c", 0.2226, 0.25, 0.4185], ["O", "4c", 0.0079, 0.25, 0.4223], ["O", "4c", 0.2958, 0.25, 0.579], ["O", "8d", 0.2154, 0.5087, 0.8438]]}}, "values": {"formation_energy_eV_per_atom": -2.593, "energy_above_hull_meV_per_atom": 0, "cohesive_energy_eV_per_atom": 5.47, "band_gap_eV": 3.83, "gap_is_direct": false, "least_direct_gap_eV": 4.02, "density_g_per_cm3": 6.21, "volume_Å3_per_atom": 17.45, "magnetic_order": "none", "formation_energy_with_spin_orbit_eV_per_atom": -2.568, "band_gap_with_spin_orbit_eV": 3.72, "least_direct_gap_with_spin_orbit_eV": 3.93, "dimensions_of_bonding": 3, "is_polar": false, "nearest_neighbours_Å": {"V–O": 1.71, "Tl–O": 2.65, "Ba–O": 2.71}, "neighbours": {"Tl": "5 O (1 at 2.65, 2 at 2.84 and 2 at 2.96 Å) [3 more O at 3.32 to 3.37 Å]", "Ba": "9 O (7 at 2.71 to 2.90 and 2 at 3.25 Å)", "V": "4 O (3 at 1.71 and 1 at 1.72 Å) [VO₄ tetrahedron, angles 107 to 113°]", "O1": "1 V at 1.71 Å, 1 Tl at 2.65 Å and 3 Ba (1 at 2.90 and 2 at 3.25 Å)", "O2": "1 V at 1.72 Å, 2 Ba at 2.71 and 2.82 Å and 2 Tl at 2.96 Å", "O3": "1 V at 1.71 Å, 2 Ba at 2.73 and 2.75 Å and 1 Tl at 2.84 Å"}, "shortest_distances_of_other_pairs_Å": {"Ba–V": 3.46, "Tl–V": 3.46, "Tl–Ba": 3.87}, "lowest_mixture_of_other_formulas": [{"formula": "Ba3V2O8", "space_group": "R-3m", "share_of_atoms": 0.619, "formation_energy_eV_per_atom": -3.145, "structure_is_from": "the Materials Project"}, {"formula": "Tl3VO4", "space_group": "P6_3", "share_of_atoms": 0.381, "formation_energy_eV_per_atom": -1.685, "structure_is_from": "our own calculations"}], "energy_above_that_mixture_meV_per_atom": -4}, "measured": ["Measured at an unlisted temperature: a = 7.889 Å, b = 5.889 Å and c = 10.397 Å (Boje and Müller-Buschbaum, Zeitschrift für anorganische und allgemeine Chemie, 1992; COD 2002531). The relaxed volume is 1.1% larger. In the measured cell, the relaxed fractional coordinates put every atom within 0.06 Å of its measured place.", "Measured: volume 17.25 Å³/atom (diffraction)."], "notes_on_the_results": {"notes": ["Through its 5 O, Tl shares a face with 1 Ba, edges with 3 Ba and 2 V, and corners with 2 Tl (Tl–O–Tl 169°), 2 Ba and 1 V. Through its 9 O, Ba shares faces with 1 Tl and 2 Ba, edges with 3 Tl, 2 Ba and 3 V, and corners with 2 Tl, 2 Ba and 3 V. Through its 4 O, V shares edges with 2 Tl and 3 Ba, and corners with 1 Tl and 3 Ba.", "The relaxed crystal is itself among the listed phases, one from the Materials Project, and the Materials Project or the COD lists a sample in its space group.", "No moments survive from a start with parallel spins.", "The band gap is indirect, from a point near k = (0, 0.29, 0) to the zone-boundary point k = (0.5, 0, 0). The least direct gap lies at a point near k = (0, 0.23, 0). Here k is in the reciprocal axes of the conventional cell."]}, "run_times": {"relaxation_and_ground_state": ["The learned potential PET-OMat, first guess at the structure, which DFT may not use (28 atoms): 16 s on 4 vCPUs (AMD EPYC).", "Our DFT code, r²SCAN single point, 3 runs (28 atoms): from 17 s (18 k-points) to 41 s (80 k-points) on 4 vCPUs, summing to 80 s.", "Our DFT code, r²SCAN relaxation (28 atoms, 24 k-points, 6 steps): 41 s on 4 vCPUs (AMD EPYC).", "Our DFT code, r²SCAN single point with band energies, 3 runs (28 atoms, 24 k-points): from 21 s (bands at 25 k-points) to 70 s (bands at 57 k-points) on 4 vCPUs, summing to 1.9 min.", "Our DFT code, r²SCAN+SOC single point with band energies (28 atoms, 18 k-points, bands at 15 k-points): 76 s on 4 vCPUs (Intel Xeon Platinum 8488C).", "Our DFT code, r²SCAN+SOC single point with band energies (28 atoms, 18 k-points, with a search for the band edges over many further k-points): 4 s on one H100 GPU.", "Together these used 22 vCPU-minutes and 4 s of an H100."]}}